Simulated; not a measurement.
{"film": "amorphous InGaZnO₄", "defect": "an oxygen vacancy", "method": "Plane-wave PAW DFT in VASP 6.6.1, with the potentials In_d, Ga_d_GW, Zn, O and H, at 450 eV, in a periodic amorphous cell of about 72 metal atoms, made self-consistent at the one k-point (¼, ¼, ¼). Each run begins with a rough one in PBEsol, which in a charged cell gives a BRMIX warning, as it starts from neutral atoms. Every run is a single point at a structure that r²SCAN relaxed in our DFT code, in a cell that a learned potential had quenched. A defect's structure is a minimum from a search about one site. It needn't be the lowest there, nor its charge the stable one. The cell has one defect for about 100 O, and a uniform background cancels any charge. Its O are matched to the perfect film's by the least movement, which also names any vacant site, and a distance from the defect is from the nearest of that site and its H. r²SCAN and LAK are meta-GGAs, and HSE06 is a screened hybrid. A quadrupole coupling, as NMR sees it, is C_Q = eQV_zz/h, where V_zz is the largest principal value in size of the electric field gradient at the nucleus, with the atoms at rest and no spin. η is that tensor's asymmetry, from 0 to 1, and near 1 the sign of C_Q means little. Q is 2.85783 for ²H, −25.58 for ¹⁷O, 772 for ¹¹⁵In, 107 for ⁷¹Ga and 122 for ⁶⁷Zn, in mb (Pyykkö, Mol. Phys. 116, 1328, 2018), the last good to 8%. The cores are frozen, so their polarisation is left out. The atoms described are any H, any hydroxyl's O, the nearest metal to any H on metal and, where electrons are trapped, the nearby metal or pair of metals whose spheres gain most s electrons in r²SCAN. Beside an H, those must also match the metals that hold the electrons in our DFT code. If that leaves no O or no metal, the most changed one is added, which is that within 4 Å whose 1s level the defect moves most, up or down. In, Ga and Zn count as bonded to O within 2.65, 2.35 and 2.5 Å, and to H within 2.45, 2.2 and 2.25, and H to O within 1.3.", "film's_making": "The film is modelled by 8 cubic, periodic and stoichiometric cells of 168 atoms, with no surface and no hydrogen of their own. A learned potential cooled each from a melt, at 10 K/ps from 1,900 to 700 K, at no pressure. r²SCAN relaxed the cells to zero pressure, though a cube keeps a shear stress of about 1 GPa, and aged them: it put a vacancy (neutral, and +2) or a proton at each O, or a hydride beside each metal atom, relaxed, undid that and relaxed again, and kept any form that was over 0.04 eV lower with no O–O or metal–metal bond. A wider search can still find lower ones. A sputtered or ALD film isn't made so, and its structure may differ.", "known_errors": "Against PySCF's r²SCAN with all electrons in 11 small molecules, the gradients at In, Ga and Zn were on average 10 to 12% too small with the usual potentials, and 2 to 4% with semicore ones, which free the next s and p shells. With either they were about 4% too small at O, and 3% too large at H. In four cells of amorphous InGaZnO₄, semicore potentials raised In's by 10%, Ga's by 9% and Zn's by 4%. No value here is corrected for that. In five defects' cells with the usual potentials, a cutoff of 600 eV or four k-points moved an element's in r²SCAN by under 1% on average. No larger cell was tried, and no second code has repeated a film.", "lab_check": "Against seven measured couplings of Zn, Ga and O in crystalline oxides and hydroxides, r²SCAN's median miss was 20%, which misses our bar of 15%, LAK's 20% and HSE06's 18%. r²SCAN's were 20 to 26% too small at three Ga, 43% at the one Zn, and up to 17% too large at three O. With semicore potentials, which we tried afterwards, its median miss was 18%. We found none at In or H, or in a film.", "series": "Quadrupole couplings: oxygen vacancies in amorphous InGaZnO₄", "cell": {"name": "cell 3, site 151", "atoms_with_no_defect": "In24 Ga24 Zn24 O96", "side_Å": 12.92, "film's_density_g/cm³": 5.84}, "charge": "0", "metals_about_the_vacant_site_in_the_perfect_film": "In3Zn", "atoms_within_4_Å_of_the_defect_or_described_below,_by_their_numbers_in_this_cell,_xyz_in_Å": "the vacant site: 0.00 0.00 0.00; In 9: -0.87 0.74 -1.20; Zn 48: -1.19 -0.20 1.17; In 8: 1.74 0.32 1.43; O 162: 0.00 -0.81 -2.47; In 1: 1.26 -1.97 -1.23; O 86: 0.10 -0.53 2.64; O 136: 1.93 -1.70 0.84; O 116: 2.61 1.06 -0.37; O 148: 0.48 2.09 -2.10; O 80: -2.24 -1.87 0.95; O 96: -1.78 1.75 1.91; O 112: 1.25 2.40 1.85; O 101: -0.30 -3.38 -1.02; Ga 27: 2.12 2.49 -1.39; O 124: -2.08 2.72 -1.00; Ga 45: -1.37 -3.44 0.52; Ga 38: -0.43 3.05 2.12; O 131: -2.88 0.68 -2.33; In 20: 1.01 -2.51 2.87", "nuclei": [{"nucleus": "¹⁷O of atom 131", "is": "the most changed O within 4 Å", "neighbours_(and_how_many_O_each_metal_has)": "Ga at 1.86 Å (5 O), Ga at 1.88 Å (4 O), In at 2.31 Å (4 O), In at 2.42 Å (6 O)", "from_the_defect_Å": 3.77, "in_the_perfect_film": "Ga at 1.87 Å (5 O), Ga at 1.91 Å (4 O), In at 2.19 Å (5 O), In at 2.38 Å (6 O)", "moved_from_there_Å": 0.13, "in_the_perfect_film_in_r²SCAN": {"C_Q_MHz": -1.78, "η": 0.29}, "C_Q_MHz": {"r²SCAN": -1.5, "LAK": -1.38, "HSE06": -1.6}, "η": {"r²SCAN": 0.83, "LAK": 0.89, "HSE06": 0.74}}, {"nucleus": "¹¹⁵In of atom 9", "is": "a metal with a share of the trapped electrons", "neighbours": "O at 2.10, 2.17, 2.31 and 2.33 Å; nearest metal Zn at 2.57 Å", "from_the_defect_Å": 1.66, "in_the_perfect_film": "O at 2.05, 2.06, 2.11, 2.19 and 2.19 Å; nearest metal Ga at 2.84 Å", "moved_from_there_Å": 0.42, "s_electrons_gained_in_r²SCAN": 0.14, "in_the_perfect_film_in_r²SCAN": {"C_Q_MHz": 115, "η": 0.93}, "C_Q_MHz": {"r²SCAN": -296, "LAK": -305, "HSE06": -314}, "η": {"r²SCAN": 0.54, "LAK": 0.49, "HSE06": 0.53}}, {"nucleus": "⁶⁷Zn of atom 48", "is": "a metal with a share of the trapped electrons", "neighbours": "O at 1.98, 1.99 and 2.17 Å; nearest metal In at 2.57 Å", "from_the_defect_Å": 1.68, "in_the_perfect_film": "O at 1.92, 1.97, 1.97 and 2.07 Å; nearest metal In at 3.05 Å", "moved_from_there_Å": 0.32, "s_electrons_gained_in_r²SCAN": 0.08, "in_the_perfect_film_in_r²SCAN": {"C_Q_MHz": -14.5, "η": 0.38}, "C_Q_MHz": {"r²SCAN": 23.2, "LAK": 23.5, "HSE06": 23.7}, "η": {"r²SCAN": 0.15, "LAK": 0.18, "HSE06": 0.18}}], "other_atoms_within_4_Å": {"columns": "the atom (and its neighbours), its distance from the defect in Å, C_Q in MHz in the perfect film in r²SCAN, the same here in r²SCAN, LAK and HSE06, and η here in r²SCAN", "rows": ["In 8 (5 O, was 6 O) 2.28 -143 -198 -195 -209 0.92", "O 162 (In2Ga) 2.60 5.33 6.15 5.73 6.37 0.52", "In 1 (5 O) 2.64 93 284 280 297 0.15", "O 86 (In2Zn2) 2.70 2.04 2.18 1.93 2.34 0.90", "O 136 (In3Zn) 2.71 2.27 2.73 2.57 2.88 0.61", "O 116 (InGaZn) 2.84 4.54 5.15 4.79 5.33 0.43", "O 148 (In2Ga) 3.00 5.19 5.67 5.24 5.90 0.10", "O 80 (GaZn2) 3.07 5.53 5.26 4.90 5.50 0.39", "O 96 (GaZn3) 3.15 -3.33 -2.84 -2.84 -2.95 0.57", "O 112 (InGa2) 3.28 5.51 5.59 5.17 5.80 0.61", "O 101 (In2Ga) 3.54 5.88 6.05 5.67 6.26 0.31", "Ga 27 (4 O) 3.55 -13.6 13.3 13.2 13.8 0.90", "O 124 (InGa2Zn, was InGa2) 3.56 4.13 3.73 3.54 3.86 0.23", "Ga 45 (4 O) 3.73 10.0 11.1 11.0 11.5 0.10", "Ga 38 (4 O) 3.74 10.5 9.2 9.1 9.5 0.97", "In 20 (6 O) 3.94 -286 315 312 331 0.95"]}, "run_times": ["r²SCAN ground state, with core levels and field gradients, in VASP, 2 runs (167 to 168 atoms): 440 to 627 s each on 16 vCPUs (AMD EPYC).", "LAK ground state, with core levels and field gradients, in VASP (167 atoms): 810 s on 16 vCPUs (Intel Xeon).", "HSE06 ground state, with core levels and field gradients, in VASP (167 atoms): 3,030 s on 16 vCPUs (Intel Xeon)."]}